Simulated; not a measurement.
{"formula": "Ca5ZnO6", "space_group": "C2/m", "property": "point defect", "of": {"defect": "F on O's site", "site": ["O", "8j", 0.2444, 0.3381, 0.7465]}, "method": {"name": "r²SCAN supercell at one k-point, searched from several starting structures in PBEsol, corrected for its size, and set against HSE06's band edges", "program": "VASP 6.6.1, with our DFT code for the band edges and the permittivity, and pydefect 0.10.1 for the correction"}, "notes": ["Charges from +1 to −1 were calculated, in a supercell of 72 atoms whose images lie 10.0 Å apart. There, at one mean-value k-point, away from Γ, VASP relaxed twelve defect structures with PBEsol, and then, with r²SCAN, the best at each charge that the defect held. A relaxation stops, often at its first step in the second functional, once it is predicted to gain under 4 meV more in the first or 8 meV in the second, and that gain is counted. One that runs out of steps may have up to 50 meV left. The size correction (after Kumagai and Oba) uses a static permittivity of 27 to 72 by axis. Of two sites it is on the one that is lowest at a charge of +1, by 0.05 eV in PBEsol. Its other charges were started only there, and on another site its levels may differ.", "The remaining notes are on the crystal's structure and ground state.", "The gap in r²SCAN is typically 20 to 30% too narrow, by our tests."], "caution": "Some of these results are doubtful; see the notes after them.", "values": {"host_band_gap_eV": 5.14, "stable_charges": null, "transition_levels": [{"charges": "+1/0", "above_valence_band_eV": null, "below_conduction_band_eV": null}, {"charges": "0/-1", "above_valence_band_eV": null, "below_conduction_band_eV": null}], "formation_energy_with_fermi_level_at_valence_band_top_eV": {"+1": -2.62, "0": null, "-1": 6.56}, "formation_energy_with_fermi_level_in_mid_gap_eV": -0.04, "growth_for_these_energies": {"favours_the_defect": "most", "chemical_potentials_from_elements_at_0_K_eV": {"F": -4.79, "O": -3.27}, "in_equilibrium_with": ["the phases into which the crystal would decompose, in its place", "elemental Zn", "solid CaO from the Materials Project", "solid ZnO from the Materials Project", "solid CaF₂ from the Materials Project"]}, "unpaired_electrons": {"+1": 0, "0": 1, "-1": 0}}, "structure": {"cell": {"a": 5.769, "b": 10.009, "c": 5.758, "beta": 109.37}, "sites": [["Ca", "2a", 0, 0, 0], ["Ca", "4g", 0, 0.3361, 0], ["Ca", "4h", 0, 0.1672, 0.5], ["Zn", "2d", 0, 0.5, 0.5], ["O", "4i", 0.2589, 0, 0.7417], ["O", "8j", 0.2444, 0.3381, 0.7465]], "relaxed_in": "r²SCAN", "starting_structure": "a calculated one from the Alexandria database"}, "ground_state": {"method": "r²SCAN", "program": "our DFT code", "energy_above_hull_meV_per_atom": 58, "magnetic_order": "none"}, "notes_on_the_results": {"notes": ["Aligned by the mean electrostatic potential, HSE06's valence-band top lies 0.73 eV below r²SCAN's, and its conduction-band bottom 0.24 eV above r²SCAN's, whose gap is 4.17 eV with the supercell's settings. Unless it is said below, a deep level stays put while those edges move, so its depth changes by that edge's shift.", "The charges' crossing (+1/−1) lies 4.59 eV above the valence-band top.", "At a charge of +1, it has 5 Ca at 2.35 to 2.43 Å and 1 Zn at 2.80 Å, where O had 1 Zn at 2.30 Å and 5 Ca at 2.34 to 2.43 Å. At a charge of −1, it has 5 Ca at 2.13 to 2.47 Å, where O had 1 Zn at 2.30 Å and 5 Ca at 2.34 to 2.43 Å (of which 1 Zn is now 2.77 Å away), and lies 0.5 Å off the site. At a charge of 0 the defect has the localised electron. 43% of its orbital is on one Zn, with 38% in all on four O nearby. The Zn's 5 bonds to O, of 2.04 to 2.27 Å, lengthen by between 0.08 and 0.25 Å.", "These energies put the crystal 58 meV per atom above its competing phases of other formulas, so it is taken as level with them, which narrows the chemical potentials' range or fixes them.", "The following capture's numbers are only for information, and aren't settled, since the energy of one of its two charges isn't. At a charge of 0 the defect can capture a hole from the valence-band top, which frees 4.24 eV. The atoms then move, by 2.6 amu^½ Å in mass-weighted distance, and give 1.63 eV to phonons, so the emission peaks at 2.61 eV. Of that relaxation, 0.47 eV is the correction for the cell's size, mostly for the ions' polarisation beyond it. The motion and its forces are only those within the cell. By the forces that set off that motion, the phonons' mean energy is 47 meV, and so the Huang–Rhys factor is 34. That makes the band 0.65 eV wide at half its height in the cold, and 0.77 eV at 300 K. The two states' parabolas cross 1.0 eV up, which is the classical barrier to capture without light. Any error in HSE06's gap passes into these energies.", "At a charge of 0 the electron is loosely trapped. In our tests such ones came out up to 1.1 eV deeper than in HSE06, so that charge's energy and levels aren't settled.", "These numbers aren't settled, and are only for information. The charges that came out stable are +1, 0 and −1. With the Fermi level at the valence-band top, the formation energy came out at 1.62 eV at a charge of 0. A localised carrier's energy is from an orbital of the distorted cell without it, and moves with its band edge from r²SCAN to HSE06. Counted from the valence-band top, the runs put the level (+1/0) at 4.24 eV and the level (0/−1) at 4.94 eV.", "F₂ and O₂ are taken as no richer than at 1000 K and 1 bar, and all else is at 0 K. With the Fermi level less than 2.62 eV above the valence-band top its energy is below zero, so it would form until it had pushed the Fermi level back. No growth is in equilibrium with so unstable a crystal. Its own atoms' chemical potentials are on average 0.06 eV higher than those that are used, and one element's may be many times that, which would shift the formation energies, but not the levels.", "Only the nearest neighbours are listed, so longer bonds may be left out. HSE06 often makes so wide a gap too narrow, by a few tenths of an eV or, in the widest, by over 2 eV, so levels may lie further from one edge or both than is given, and one just inside the true gap may be missed. The edges' error also passes into the formation energies of charged states, and of those with a shallow or localised carrier."], "on_the_method": {"known_error": "Twenty donors' levels were 0.15 eV from measured ones on average, but the seven deeper than 0.1 eV were 0.4 off and the worst 1.4; formation energies were 0.5 eV off for Schottky and Frenkel pairs, nearly all in halides, and a like calculation of neutral oxygen vacancies was 0.8 eV off."}}, "run_times": {"this_property": ["Our DFT code, r²SCAN single point (12 atoms, 4×4×4 k-mesh): 4 s on 4 vCPUs (AMD EPYC 9R45).", "Our DFT code, HSE06 single point with band energies (12 atoms, 36 k-points, bands at 4 k-points): 48 s on 16 vCPUs (AMD EPYC).", "Our DFT code, r²SCAN single point with band energies (12 atoms, 5×5×5 k-mesh, bands at 4 k-points): 12 s on 4 vCPUs (AMD EPYC).", "Our DFT code, r²SCAN DFPT Γ-point phonons, permittivity and Born charges with their ground state (12 atoms, 4×4×4 k-mesh, further k-points of its own for the field's response): 31 s on 16 vCPUs (AMD EPYC).", "pydefect, finite-size charge corrections, 16 runs: 2 to 4 s each on 4 vCPUs (Intel Xeon), summing to 36 s.", "Its runs, timed or not, include those on the perfect crystal, and any on an element, but not those behind its hull of competing phases."]}}